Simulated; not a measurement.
{"fragment": "Rh(EtCp)(cod)", "formula": "RhC15H21", "abbreviations": {"EtCp": "ethylcyclopentadienyl, C7H9", "cod": "1,5-cyclooctadiene, C8H12"}, "face": "Rh(100)", "about": "Part of a network of reactions for the thermal atomic layer deposition of Rh on itself. The slab was cut from the crystal at rev-vdW-DF2's lattice (a = 3.811 Å), and is 7.6 Å thick, with its lowest 60% of atoms held. In rev-vdW-DF2 its surface energy is 14% above that of the lowest face that was tried, (111). In rev-vdW-DF2's tests of this slab with Cl, CO and an adatom, a finer k-mesh than the energies' moved an energy of adsorption by up to 0.01 eV (0.6%), a wider cell (where the site was the same) by 0.007 eV (0.4%), and more held layers by 0.02 eV (1.1%), where the percentages are of those energies' mean size.", "method": "Plane-wave PAW DFT. rev-vdW-DF2 made the structures and vibrations, from starts that learned potentials proposed, and r²SCAN+rVV10, optB88-vdW and RPBE are single points on those structures. optB88-vdW is close kin to rev-vdW-DF2, so their agreement shows little, and RPBE has no dispersion, so it binds large fragments too weakly. A star marks what is adsorbed. Each fragment is alone in its cell on a clean face, where a film that grows is crowded and rough. Energies are electronic, with no zero-point energy unless they say so. The slab is Rh125, with its lowest 75 atoms held, in a cell of 1.82 nm² by 30 Å, with a dipole correction. Its k-mesh is 2×2 shifted for structures and 3×3 shifted for energies, which are extrapolated from a Gaussian smearing of 0.2 eV. Each energy had a search for lower electronic states. rev-vdW-DF2's also tested for a magnet, and the other methods have spin only where it found one. Free molecules and solids were relaxed in rev-vdW-DF2 too, in cells and meshes of their own, and each method has one cutoff for them and the slab. Atoms count as bonded within 1.22 times the sum of their covalent radii plus 0.1 Å, and hollows of different stacking aren't told apart. Wavenumbers are with the slab held still, so by the reduced mass the stretch of a bond to one of its atoms is too low, by up to about half where that atom is much the lighter.", "search": "The learned potential PET-MAD relaxed 112 starts, which were made by bringing the free molecule down onto the face, so a form that lies behind a barrier isn't among them. It then tried 96 changes to the lowest. Another learned potential relaxed 144 more starts. DFT relaxed 4 of the proposed structures. Its metal stayed off the slab. ", "known_errors": ["Against 9 binding energies of H, O and small molecules on Ru, Rh and Ir, derived from measurements, the mean absolute error was 0.33 eV (29% of the mean size) in rev-vdW-DF2, 0.49 (43%) in r²SCAN+rVV10, 0.33 (29%) in optB88-vdW and 0.29 (25%) in RPBE. In rev-vdW-DF2, all of them were too strong. RPBE's error is mostly that of NH₃ and two alkanes, which it binds too weakly or not at all. In rev-vdW-DF2, 7 differences between them of over 0.2 eV (0.61 on average) were 25% off, and 100% had the right sign. So rev-vdW-DF2 missed our pass mark (0.2 eV and 25%, with differences under 50% off and 85% right in sign). Trends between faces are barely tested. No measured case had a halogen, a precursor or a large ligand, or was on Mo or a compound.", "In all 26 whole reactions that were checked against tabulated enthalpies (of metal halides, carbonyls and RuO₄), all four methods put the way from the gaseous precursor to the film too far uphill, by a mean 1.6 to 1.9 eV a molecule (47% to 57% of the mean size). Their spread doesn't show this error, and how it's shared among the steps is unknown.", "A random 75 early fragments were searched again, about three times as hard and from another seed. In rev-vdW-DF2 that found a state over 0.1 eV lower (3% of a mean formation energy) in 6 of them, by at most 0.8 eV. The larger ones among them had had about 50 to 65 starts on PET-MAD, where later ones have 112."], "adsorption_energy_eV": {"reaction": "Rh(EtCp)(cod)(g) → Rh(EtCp)(cod)*", "rev-vdW-DF2": -1.96, "r²SCAN+rVV10": -2.43, "optB88-vdW": -1.99, "RPBE": 0.12, "range": "2.55 eV, 157% of their mean size (0.47 eV without RPBE)", "signs": "differ, but only by RPBE's"}, "formation_energy_eV": {"reaction": "Rh(solid) + 15 CH4(g) → Rh(EtCp)(cod)* + 19.5 H2(g)", "rev-vdW-DF2": 13.04, "r²SCAN+rVV10": 14.43, "optB88-vdW": 13.0, "RPBE": 17.48, "range": "4.48 eV, 31% of their mean size (1.43 eV without RPBE)", "signs": "agree"}, "desorption": {"about": "Whole, by detailed balance with an ideal gas, assuming that every collision sticks with no barrier, on 15 sites a nm². It may react sooner. The adsorbate's atoms vibrate harmonically on a rigid slab, with imaginary modes and those under 50 cm⁻¹ raised to that, which understates the entropy of what is loosely bound.", "°C": [200, 300, 400], "rev-vdW-DF2_zero_point_change_on_adsorbing_eV": -0.12, "free_energy_of_adsorption_at_10_Pa_eV": {"rev-vdW-DF2": [-0.66, -0.38, -0.1], "r²SCAN+rVV10": [-1.12, -0.84, -0.56], "optB88-vdW": [-0.68, -0.4, -0.12]}, "log10_rate_constant_per_s": {"rev-vdW-DF2": [-3.4, 0.3, 2.8], "r²SCAN+rVV10": [-8.3, -3.7, -0.6], "optB88-vdW": [-3.6, 0.1, 2.7], "range": [4.9, 4.0, 3.4]}, "unbound_at_this_structure_or_too_weakly_bound_for_a_rate_in": ["RPBE"]}, "in_rev-vdW-DF2": {"bonded": "C to 1 Rh (×4)", "bonds_to_the_slab_Å": {"C10–Rh(s)": [2.25], "C12–Rh(s)": [2.26], "C14–Rh(s)": [2.16], "C16–Rh(s)": [2.26]}, "own_bonds_Å": {"C2–C6": 1.52, "Rh1–C9": 2.31, "C6–C9": 1.5, "Rh1–C10": 2.38, "C9–C10": 1.46, "Rh1–C12": 2.25, "C10–C12": 1.48, "Rh1–C14": 2.4, "C12–C14": 1.49, "Rh1–C16": 2.47, "C9–C16": 1.46, "C14–C16": 1.48, "Rh1–C18": 2.13, "Rh1–C20": 2.13, "C18–C20": 1.42, "C20–C22": 1.51, "C22–C25": 1.54, "Rh1–C28": 2.13, "C25–C28": 1.52, "Rh1–C30": 2.12, "C28–C30": 1.42, "C30–C32": 1.51, "C18–C35": 1.52, "C32–C35": 1.54}, "bader_charge_e": 0.12, "bader_charges_e": {"Rh1": 0.47, "C2": 0.01, "C6": 0.05, "C9": -0.11, "C10": -0.14, "C12": -0.21, "C14": -0.14, "C16": -0.13, "C18": -0.08, "C20": -0.08, "C22": 0.06, "C25": 0.05, "C28": -0.08, "C30": -0.07, "C32": 0.06, "C35": 0.06}, "work_function_eV": {"clean": 5.37, "with_it": 4.01}, "d_band_centre_of_the_bonded_atoms_when_clean_eV": -1.69, "largest_move_of_a_slab_atom_Å": 0.08, "wavenumbers_cm-1": "27 38 44 58 64 70 87 116 125 149 164 178 192 213 229 250 264 274 306 329 337 373 384 409 438 470 486 499 513 559 579 654 672 679 688 728 737 768 774 784 810 821 824 856 858 858 878 902 922 944 959 961 968 973 981 993 1033 1038 1060 1071 1122 1142 1158 1159 1169 1201 1214 1216 1224 1230 1247 1254 1283 1287 1314 1316 1318 1352 1355 1356 1365 1384 1418 1420 1425 1435 1441 1450 1454 1468 2666 2848 2899 2901 2931 2950 2957 2960 2960 2961 2966 2975 2986 2992 3002 3012 3019 3021 3035 3067 3074", "poses_and_their_eV_above_it_on_the_structures_mesh": [["C to 1 Rh (×4)", 0.0], ["C to 1 Rh (×5)", 0.01], ["C to 1 Rh (×5)", 0.02]], "structure_Å": "Rh1 0.00 0.00 4.18; C2 -1.10 -3.67 3.29; H3 -1.64 -3.11 4.08; H4 -0.95 -4.70 3.64; H5 -1.77 -3.71 2.41; C6 0.23 -3.03 2.94; H7 0.95 -3.10 3.78; H8 0.71 -3.62 2.12; C9 0.15 -1.59 2.51; C10 -1.06 -0.82 2.21; H11 -2.06 -1.11 2.55; C12 -0.65 0.60 2.11; H13 -1.29 1.46 2.34; C14 0.84 0.65 2.03; H15 1.41 1.50 2.43; C16 1.30 -0.75 2.22; H17 2.31 -0.98 2.57; C18 -1.09 1.33 5.44; H19 -1.93 1.71 4.85; C20 0.19 1.88 5.15; H21 0.23 2.65 4.37; C22 1.37 1.88 6.09; H23 2.26 2.15 5.50; H24 1.27 2.67 6.85; C25 1.60 0.50 6.75; H26 2.67 0.39 6.99; H27 1.07 0.44 7.71; C28 1.17 -0.64 5.84; H29 1.99 -1.25 5.44; C30 -0.11 -1.24 5.89; H31 -0.18 -2.28 5.56; C32 -1.24 -0.80 6.80; H33 -2.16 -1.29 6.44; H34 -1.08 -1.17 7.83; C35 -1.45 0.72 6.78; H36 -0.86 1.21 7.58; H37 -2.51 0.95 7.01; Rh(s) -1.31 -1.47 0.08; Rh(s) -1.29 1.24 0.04; Rh(s) 1.39 1.23 0.02; Rh(s) 1.44 -1.45 0.07"}, "run_times": ["a search for a fragment's poses with the learned potential PET-MAD (162 atoms): 2,110 s on 16 vCPUs (AMD EPYC).", "relaxations with a learned potential, and not DFT (162 atoms): 44 s on one shared H100.", "rev-vdW-DF2 relaxation of a slab, 6 runs (125 to 162 atoms): 209 to 4,549 s each on 16 vCPUs (AMD EPYC, Intel Xeon).", "a run of the DFT code that needed more memory, 3 runs (125 to 162 atoms): 235 to 331 s each on 16 vCPUs (AMD EPYC).", "rev-vdW-DF2 single point on a slab, with a search for lower electronic states, 3 runs (125 to 162 atoms): 873 to 1,610 s each on 32 vCPUs (AMD EPYC, Intel Xeon).", "r²SCAN+rVV10 single point on a slab, with a search for lower electronic states, 2 runs (125 to 162 atoms): 582 to 852 s each on 16 vCPUs (AMD EPYC, Intel Xeon).", "optB88-vdW single point on a slab, with a search for lower electronic states, 2 runs (125 to 162 atoms): 173 to 250 s each on 16 vCPUs (AMD EPYC).", "RPBE single point on a slab, with a search for lower electronic states, 2 runs (125 to 162 atoms): 144 to 240 s each on 16 vCPUs (AMD EPYC).", "rev-vdW-DF2 single point on a slab, with a search for lower electronic states (125 atoms): 90 s on 16 vCPUs (AMD EPYC).", "rev-vdW-DF2 force constants of an adsorbate by finite differences in the DFT code, 7 runs (162 atoms): 1,322 to 7,421 s each on 16 vCPUs (AMD EPYC, Intel Xeon)."]}